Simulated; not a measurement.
{"formula": "B2O3", "space_group": "Cmc2_1", "property": "point defect", "of": {"defect": "interstitial Cu"}, "method": {"name": "DD-RSH-CAM supercell at one k-point, with the atoms held where r²SCAN left them after a search in PBEsol, and corrected for its size", "program": "VASP 6.6.1, with our DFT code for the band gap and the permittivities, and pydefect 0.10.1 for the correction", "known_error": "Only four levels of V to Ni in semiconductors were checked, which were 0.5 eV from measured ones on average and up to 1.2."}, "notes": ["Charges from +3 to −3 were calculated, in a supercell of 120 atoms whose images lie 10.0 Å apart. There, at one mean-value k-point, away from Γ, VASP relaxed 20 defect structures with PBEsol, and then, with r²SCAN, the best at each charge that the defect held. A relaxation stops, often at its first step in the second functional, once it is predicted to gain under 4 meV more in the first or 8 meV in the second, and that gain is counted. One that runs out of steps may have up to 50 meV left. The size correction (after Kumagai and Oba) uses a static permittivity of 6.1 to 6.3 by axis.", "The study in r²SCAN has these doubts. A charge more negative than −1 would be unusual for this defect, and isn't counted. Its last electrons may be trapped on the host's atoms beside it. Whether a charge more negative than −1 is stable isn't known, since that turns on an energy that this method can't give. The hybrid ran only on its structures, so a level beside a charge of −3 isn't settled here either.", "Where Cu has a partly filled d or f shell, its levels are less sure, since its structures and spins come from semilocal functionals, and a hybrid too can misplace such a shell.", "Each charge's spin was chosen at a k-point that splits degenerate levels, and in PBEsol unless another came close there, so a higher one may be the true one. Only its likeliest places were calculated, so a lower one may have been missed. Only the nearest neighbours are listed, so longer bonds may be left out.", "In our tests on nine oxides of Zn, Cd or main-group metals, DD-RSH-CAM's gap was always wider than the measured one, by 0.7 eV on average. So this gap may be too wide, and levels may lie nearer one edge or both than is given.", "The remaining notes are on the crystal's structure and ground state.", "The measured crystal that matches it was made under high pressure, and may be only metastable at normal pressure.", "A real form can lie above another if it is made at high pressure or temperature. DFT can also misrank two forms, as r²SCAN puts rutile above anatase, and hcp Co above bcc.", "The gap in r²SCAN is typically 20 to 30% too narrow, by our tests."], "caution": "Some of these results are doubtful; see the notes after them.", "structure": {"cell": {"a": 7.809, "b": 4.617, "c": 4.132}, "sites": [["B", "8b", 0.1651, 0.1591, 0], ["O", "4a", 0, 0.2453, 0.9325], ["O", "8b", 0.2091, 0.1304, 0.3505]], "relaxed_in": "r²SCAN", "starting_structure": "a measured one from the Crystallography Open Database"}, "values": {"host_band_gap_eV": 12.96, "stable_charges": [2, 1, -1], "further_charges_may_be_stable": true, "transition_levels": [{"charges": "+2/+1", "above_valence_band_eV": 4.53, "below_conduction_band_eV": 8.44}, {"charges": "+1/-1", "above_valence_band_eV": 8.57, "below_conduction_band_eV": 4.39}]}, "ground_state": {"method": "r²SCAN", "program": "our DFT code", "energy_above_hull_meV_per_atom": 11, "magnetic_order": "none"}, "notes_on_the_results": {"notes": ["VASP then ran DD-RSH-CAM on seven of the defect's structures and on the perfect cell, with the atoms held. Those are the states that were stable in r²SCAN or might become so, with any other spin that lay lowest in PBEsol but that neither of the two could hold, and the hybrid hasn't tested any other charge. The valence-band top is the perfect cell's highest level, moved by r²SCAN's step from its k-point to the true top, and the gap of 13.0 eV is DD-RSH-CAM's by our DFT code. DD-RSH-CAM's share of exact exchange falls from 100% at short range to 35% at long range, which is the inverse of the crystal's electronic permittivity, and is half way between at 0.3 Å.", "As the Fermi level rises through the gap, the defect's charge seems to go from +2 to +1, then −1, then −3. (+2/+1) lies 4.53 eV above the valence-band top and 8.44 eV below the conduction-band bottom. (+1/−1) lies 8.57 eV above the valence-band top and 4.39 eV below the conduction-band bottom. It takes more than one electron at once (negative U), and there the charge 0 lies 1.84 eV higher. (−1/−3) isn't settled, and came out 9.74 eV above the valence-band top and 3.23 eV below the conduction-band bottom. It takes more than one electron at once (negative U), and there the charge −2 lies 0.56 eV higher.", "Counting from the valence-band top, the study from r²SCAN's energies, in HSE06's gap of 10.6 eV, has (+2/+1) at 2.21 eV; (+1/−1) at 6.79 eV; (−1/−3) at 7.94 eV. That puts (+2/+1) 8.43 eV, (+1/−1) 3.85 eV and (−1/−3) 2.69 eV below HSE06's conduction-band bottom. Not all of that study's levels are settled.", "At a charge of +1, it has 4 O at 1.90 to 2.14 Å. At a charge of +2, with one unpaired electron and 88% of the atoms' spin on one Cu, it has 5 O at 1.90 to 2.04 Å. At a charge of −1, it has 4 O at 1.91 to 2.28 Å and 2 B at 2.14 Å. At a charge of −3, it has 3 B at 1.85 to 2.02 Å and 2 O at 2.19 to 2.24 Å, and 2 B atoms have moved 0.7 to 0.8 Å towards it.", "At a charge of −3, DD-RSH-CAM leaves a force of 0.9 eV/Å, net of any in the perfect cell, on an atom, so that state might gain up to some tenths of an eV by relaxing.", "The remaining notes are on the crystal's structure and ground state.", "The crystal lies 11 meV per atom above another structure of this formula, a measured one (COD 1510796) in space group P3_121."]}, "run_times": {"this_property": ["Our DFT code, r²SCAN DFPT permittivity and Born charges with their ground state (10 atoms, 120 k-points, further k-points of its own for the field's response): 10 s on 4 vCPUs (AMD EPYC).", "Our DFT code, RPA@r²SCAN dielectric matrix at one q-point with its ground state (10 atoms, 6 k-points, 669 empty bands, 150 eV screening cutoff): 10 s on 4 vCPUs (AMD EPYC).", "Our DFT code, DD-RSH-CAM single point (10 atoms, 64 k-points): 12 s on 16 vCPUs (AMD EPYC).", "Our DFT code, DD-RSH-CAM's screened stand-in single point with band energies (10 atoms, 64 k-points, bands at 4 k-points): 20 s on 16 vCPUs (AMD EPYC).", "Our DFT code, r²SCAN single point (10 atoms, 120 k-points): 6 s on 4 vCPUs (AMD EPYC).", "Our DFT code, HSE06 single point with band energies (10 atoms, 64 k-points, bands at 4 k-points): 16 s on 16 vCPUs (AMD EPYC).", "Our DFT code, r²SCAN single point with band energies (10 atoms, 7×7×7 k-mesh, bands at 4 k-points): 8 s on 4 vCPUs (AMD EPYC).", "Our DFT code, r²SCAN DFPT Γ-point phonons, permittivity and Born charges with their ground state (10 atoms, 120 k-points, further k-points of its own for the field's response): 11 s on 16 vCPUs (AMD EPYC).", "pydefect, finite-size charge corrections, 31 runs: 2 to 4 s each on 4 vCPUs, summing to 87 s.", "Its runs, timed or not, include those on the perfect crystal, and the semilocal search for the defect's structures."]}}